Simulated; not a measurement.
{"material": "amorphous Ta₀.₆Y₀.₄O₂.₁ on GaN", "family": "amorphous insulators on GaN and silicon carbide", "design": {"channel": "GaN", "host": "Ta", "guest": "Y", "share": 0.4, "nitrogen": 0}, "what": "one periodic stack of amorphous Ta₀.₆Y₀.₄O₂.₁ and GaN(0001), with two interfaces", "formula": "Ga120Ta19Y13H18N120O76", "method": "Quenched from the melt with the learned potential PET-MAD, and partly relaxed in r²SCAN with the channel's inner planes held. The barriers use this stack's line-up, HSE06 edges for the channel, and dielectric-dependent PBE0 edges for the vibrating glass. The channel is two mirrored halves, whose backs are capped with hydrogen and face each other across a gap.", "check_against_measurements": {"summary": "Barriers for holes were compared with 18 photoemission values from three groups, mostly of simple oxides on GaN. A change of insulator within one group's values was 0.63 eV off, against 1.03 eV for predicting no change, but among the metal oxides alone it was hardly better than predicting no change. Barriers for electrons failed the same check (1.6 eV off, no better than no change), and oxynitrides, the interface's own dipole and the other properties are unchecked.", "properties": {"barrier for holes": {"bar": "missed, with an error in a change of 0.63 eV, where 0.5 was allowed and predicting no change gives 1.03", "least_change_taken_as_resolved": "0.65 eV"}}, "failed": {"barrier for electrons": "an error in a change of 1.63 eV, against a bar of 0.50 and 1.60 for predicting no change"}}, "known_limit": "Against 12 measured cases on GaN and SiC, ten of this method's conduction edges were within about 0.8 eV, as often high as low. MgO's was about 3 eV too low, and that of an oxide of Al and Ti 1.5 eV too high. So a change in the barrier for electrons between insulators was no better than predicting none.", "caveats": ["By our own rule, a cell is partly crystallised if its cations' strongest Bragg peak is over half a perfect crystal's. Glassy ones have 0.15 to 0.4 of it, and some lie between.", "The hybrid's gaps of these glasses can miss those of real films by about 2 eV either way. Silica's is 9.9 eV against a measured 8.9 (Afanas'ev and Stesmans, 2000), and MgO's barriers on GaN are 2.3 eV for holes and 0.1 for electrons, against a measured 1.2 and 2.8 (Supardan and colleagues, 2019)."], "against_photoemission": "This very pair wasn't compared. In the check's Ta₂O₅ on GaN, the insulator's conduction edge over the channel's valence edge is 0.78 eV above one group's measured value, and the barrier for holes is 0.44 eV above one group's measured value. This design may miss by another amount.", "quench_ps": 13.8, "partly_crystallised": false, "strongest_bragg_peak_of_the_cations": 0.236, "barriers_ev": {"electrons": 1.179, "holes": 1.424}, "r2scan_gap_at_one_k_point_ev": 2.363, "largest_force_left_ev_angstrom": 0.14, "structure_from_learned_potential": {"lattice_angstrom": [[9.567, 5.524, 0.0], [-9.567, 5.524, 0.0], [0.0, 0.0, 45.532]], "sites_fractional": [["Ga", 0.9982, 0.4994, 0.617], ["Ga", 0.1656, 0.8352, 0.6154], ["Ga", 0.9948, 0.9964, 0.6153], ["Ga", 0.166, 0.3316, 0.6145], ["Ga", 0.3321, 0.6636, 0.6181], ["Ga", 0.3336, 0.1672, 0.6152], ["Ga", 0.4983, 0.4986, 0.6165], ["Ga", 0.6637, 0.83, 0.6176], ["Ga", 0.4968, 0.9994, 0.6169], ["Ga", 0.665, 0.3302, 0.6144], ["Ga", 0.8281, 0.6639, 0.6165], ["Ga", 0.8284, 0.1614, 0.6153], ["N", 0.1663, 0.666, 0.6034], ["N", 0.3334, 0.9998, 0.6011], ["N", 0.1635, 0.1628, 0.6021], ["N", 0.3332, 0.5001, 0.6017], ["N", 0.4975, 0.832, 0.6038], ["N", 0.5003, 0.3351, 0.6018], ["N", 0.663, 0.6654, 0.6021], ["N", 0.8277, 0.9954, 0.6013], ["N", 0.6631, 0.162, 0.6011], ["N", 0.8327, 0.4998, 0.6025], ["N", 0.9955, 0.8294, 0.6024], ["N", 0.9965, 0.3312, 0.6029], ["Ga", 0.1673, 0.6666, 0.5599], ["Ga", 0.334, 0.0001, 0.5589], ["Ga", 0.1663, 0.1659, 0.5591], ["Ga", 0.3342, 0.5009, 0.5592], ["Ga", 0.4999, 0.8332, 0.5602], ["Ga", 0.5001, 0.3341, 0.5591], ["Ga", 0.6661, 0.6668, 0.5595], ["Ga", 0.832, 0.9989, 0.559], ["Ga", 0.6658, 0.1653, 0.5588], ["Ga", 0.8336, 0.5004, 0.5594], ["Ga", 0.9992, 0.8326, 0.5593], ["Ga", 0.9993, 0.3331, 0.5594], ["N", 0.0, 0.5, 0.5451], ["N", 0.1667, 0.8333, 0.5451], ["N", 0.0, 0.0, 0.5451], ["N", 0.1667, 0.3333, 0.5451], ["N", 0.3333, 0.6667, 0.5451], ["N", 0.3333, 0.1667, 0.5451], ["N", 0.5, 0.5, 0.5451], ["N", 0.6667, 0.8333, 0.5451], ["N", 0.5, 0.0, 0.5451], ["N", 0.6667, 0.3333, 0.5451], ["N", 0.8333, 0.6667, 0.5451], ["N", 0.8333, 0.1667, 0.5451], ["Ga", 0.0, 0.5, 0.5021], ["Ga", 0.1667, 0.8333, 0.5021], ["Ga", 0.0, 0.0, 0.5021], ["Ga", 0.1667, 0.3333, 0.5021], ["Ga", 0.3333, 0.6667, 0.5021], ["Ga", 0.3333, 0.1667, 0.5021], ["Ga", 0.5, 0.5, 0.5021], ["Ga", 0.6667, 0.8333, 0.5021], ["Ga", 0.5, 0.0, 0.5021], ["Ga", 0.6667, 0.3333, 0.5021], ["Ga", 0.8333, 0.6667, 0.5021], ["Ga", 0.8333, 0.1667, 0.5021], ["N", 0.1667, 0.6667, 0.4881], ["N", 0.3333, 1.0, 0.4881], ["N", 0.1667, 0.1667, 0.4881], ["N", 0.3333, 0.5, 0.4881], ["N", 0.5, 0.8333, 0.4881], ["N", 0.5, 0.3333, 0.4881], ["N", 0.6667, 0.6667, 0.4881], ["N", 0.8333, 1.0, 0.4881], ["N", 0.6667, 0.1667, 0.4881], ["N", 0.8333, 0.5, 0.4881], ["N", 0.0, 0.8333, 0.4881], ["N", 1.0, 0.3333, 0.4881], ["Ga", 0.1667, 0.6667, 0.4451], ["Ga", 0.3333, 1.0, 0.4451], ["Ga", 0.1667, 0.1667, 0.4451], ["Ga", 0.3333, 0.5, 0.4451], ["Ga", 0.5, 0.8333, 0.4451], ["Ga", 0.5, 0.3333, 0.4451], ["Ga", 0.6667, 0.6667, 0.4451], ["Ga", 0.8333, 1.0, 0.4451], ["Ga", 0.6667, 0.1667, 0.4451], ["Ga", 0.8333, 0.5, 0.4451], ["Ga", 0.0, 0.8333, 0.4451], ["Ga", 1.0, 0.3333, 0.4451], ["N", 0.0, 0.5, 0.431], ["N", 0.1667, 0.8333, 0.431], ["N", 0.0, 0.0, 0.431], ["N", 0.1667, 0.3333, 0.431], ["N", 0.3333, 0.6667, 0.431], ["N", 0.3333, 0.1667, 0.431], ["N", 0.5, 0.5, 0.431], ["N", 0.6667, 0.8333, 0.431], ["N", 0.5, 0.0, 0.431], ["N", 0.6667, 0.3333, 0.431], ["N", 0.8333, 0.6667, 0.431], ["N", 0.8333, 0.1667, 0.431], ["Ga", 0.0, 0.5, 0.3881], ["Ga", 0.1667, 0.8333, 0.3881], ["Ga", 0.0, 0.0, 0.3881], ["Ga", 0.1667, 0.3333, 0.3881], ["Ga", 0.3333, 0.6667, 0.3881], ["Ga", 0.3333, 0.1667, 0.3881], ["Ga", 0.5, 0.5, 0.3881], ["Ga", 0.6667, 0.8333, 0.3881], ["Ga", 0.5, 0.0, 0.3881], ["Ga", 0.6667, 0.3333, 0.3881], ["Ga", 0.8333, 0.6667, 0.3881], ["Ga", 0.8333, 0.1667, 0.3881], ["N", 0.1667, 0.6667, 0.374], ["N", 0.3333, 1.0, 0.374], ["N", 0.1667, 0.1667, 0.374], ["N", 0.3333, 0.5, 0.374], ["N", 0.5, 0.8333, 0.374], ["N", 0.5, 0.3333, 0.374], ["N", 0.6667, 0.6667, 0.374], ["N", 0.8333, 1.0, 0.374], ["N", 0.6667, 0.1667, 0.374], ["N", 0.8333, 0.5, 0.374], ["N", 0.0, 0.8333, 0.374], ["N", 1.0, 0.3333, 0.374], ["H", 0.3333, 1.0, 0.3516], ["H", 0.1667, 0.1667, 0.3516], ["H", 0.3333, 0.5, 0.3516], ["H", 0.5, 0.8333, 0.3516], ["H", 0.6667, 0.6667, 0.3516], ["H", 0.6667, 0.1667, 0.3516], ["H", 0.8333, 0.5, 0.3516], ["H", 0.0, 0.8333, 0.3516], ["H", 1.0, 0.3333, 0.3516], ["Ga", 0.9978, 0.5004, 0.9989], ["Ga", 0.1656, 0.8354, 0.0069], ["Ga", 0.0031, 0.0063, 0.9993], ["Ga", 0.1693, 0.3369, 0.9969], ["Ga", 0.3345, 0.6708, 0.999], ["Ga", 0.3306, 0.1694, 0.9988], ["Ga", 0.5035, 0.5034, 0.9978], ["Ga", 0.6687, 0.834, 0.9996], ["Ga", 0.503, 0.0043, 0.9997], ["Ga", 0.6662, 0.3356, 0.0021], ["Ga", 0.8387, 0.6678, 0.999], ["Ga", 0.8331, 0.1676, 0.9999], ["N", 0.164, 0.6661, 0.0137], ["N", 0.3342, 0.003, 0.0139], ["N", 0.1675, 0.1722, 0.0138], ["N", 0.3358, 0.5036, 0.0125], ["N", 0.5015, 0.8358, 0.0137], ["N", 0.498, 0.3349, 0.0134], ["N", 0.6699, 0.6673, 0.0134], ["N", 0.8342, 0.0025, 0.0136], ["N", 0.6678, 0.1687, 0.0148], ["N", 0.8354, 0.5014, 0.0146], ["N", 0.0016, 0.8397, 0.0151], ["N", 0.0022, 0.3357, 0.0129], ["Ga", 0.1663, 0.6647, 0.0574], ["Ga", 0.3352, 0.0023, 0.0575], ["Ga", 0.1667, 0.1678, 0.0564], ["Ga", 0.3338, 0.4998, 0.0558], ["Ga", 0.5005, 0.8335, 0.0565], ["Ga", 0.4994, 0.3341, 0.0566], ["Ga", 0.6667, 0.6663, 0.0563], ["Ga", 0.8334, 0.0003, 0.0566], ["Ga", 0.6673, 0.1668, 0.0572], ["Ga", 0.8342, 0.5007, 0.0571], ["Ga", 0.9985, 0.8342, 0.0578], ["Ga", 0.0009, 0.3335, 0.0561], ["N", 0.0, 0.5, 0.0711], ["N", 0.1667, 0.8333, 0.0711], ["N", 0.0, 0.0, 0.0711], ["N", 0.1667, 0.3333, 0.0711], ["N", 0.3333, 0.6667, 0.0711], ["N", 0.3333, 0.1667, 0.0711], ["N", 0.5, 0.5, 0.0711], ["N", 0.6667, 0.8333, 0.0711], ["N", 0.5, 0.0, 0.0711], ["N", 0.6667, 0.3333, 0.0711], ["N", 0.8333, 0.6667, 0.0711], ["N", 0.8333, 0.1667, 0.0711], ["Ga", 0.0, 0.5, 0.1141], ["Ga", 0.1667, 0.8333, 0.1141], ["Ga", 0.0, 0.0, 0.1141], ["Ga", 0.1667, 0.3333, 0.1141], ["Ga", 0.3333, 0.6667, 0.1141], ["Ga", 0.3333, 0.1667, 0.1141], ["Ga", 0.5, 0.5, 0.1141], ["Ga", 0.6667, 0.8333, 0.1141], ["Ga", 0.5, 0.0, 0.1141], ["Ga", 0.6667, 0.3333, 0.1141], ["Ga", 0.8333, 0.6667, 0.1141], ["Ga", 0.8333, 0.1667, 0.1141], ["N", 0.1667, 0.6667, 0.1281], ["N", 0.3333, 1.0, 0.1281], ["N", 0.1667, 0.1667, 0.1281], ["N", 0.3333, 0.5, 0.1281], ["N", 0.5, 0.8333, 0.1281], ["N", 0.5, 0.3333, 0.1281], ["N", 0.6667, 0.6667, 0.1281], ["N", 0.8333, 1.0, 0.1281], ["N", 0.6667, 0.1667, 0.1281], ["N", 0.8333, 0.5, 0.1281], ["N", 0.0, 0.8333, 0.1281], ["N", 1.0, 0.3333, 0.1281], ["Ga", 0.1667, 0.6667, 0.1711], ["Ga", 0.3333, 1.0, 0.1711], ["Ga", 0.1667, 0.1667, 0.1711], ["Ga", 0.3333, 0.5, 0.1711], ["Ga", 0.5, 0.8333, 0.1711], ["Ga", 0.5, 0.3333, 0.1711], ["Ga", 0.6667, 0.6667, 0.1711], ["Ga", 0.8333, 1.0, 0.1711], ["Ga", 0.6667, 0.1667, 0.1711], ["Ga", 0.8333, 0.5, 0.1711], ["Ga", 0.0, 0.8333, 0.1711], ["Ga", 1.0, 0.3333, 0.1711], ["N", 0.0, 0.5, 0.1852], ["N", 0.1667, 0.8333, 0.1852], ["N", 0.0, 0.0, 0.1852], ["N", 0.1667, 0.3333, 0.1852], ["N", 0.3333, 0.6667, 0.1852], ["N", 0.3333, 0.1667, 0.1852], ["N", 0.5, 0.5, 0.1852], ["N", 0.6667, 0.8333, 0.1852], ["N", 0.5, 0.0, 0.1852], ["N", 0.6667, 0.3333, 0.1852], ["N", 0.8333, 0.6667, 0.1852], ["N", 0.8333, 0.1667, 0.1852], ["Ga", 0.0, 0.5, 0.2282], ["Ga", 0.1667, 0.8333, 0.2282], ["Ga", 0.0, 0.0, 0.2282], ["Ga", 0.1667, 0.3333, 0.2282], ["Ga", 0.3333, 0.6667, 0.2282], ["Ga", 0.3333, 0.1667, 0.2282], ["Ga", 0.5, 0.5, 0.2282], ["Ga", 0.6667, 0.8333, 0.2282], ["Ga", 0.5, 0.0, 0.2282], ["Ga", 0.6667, 0.3333, 0.2282], ["Ga", 0.8333, 0.6667, 0.2282], ["Ga", 0.8333, 0.1667, 0.2282], ["N", 0.1667, 0.6667, 0.2422], ["N", 0.3333, 1.0, 0.2422], ["N", 0.1667, 0.1667, 0.2422], ["N", 0.3333, 0.5, 0.2422], ["N", 0.5, 0.8333, 0.2422], ["N", 0.5, 0.3333, 0.2422], ["N", 0.6667, 0.6667, 0.2422], ["N", 0.8333, 1.0, 0.2422], ["N", 0.6667, 0.1667, 0.2422], ["N", 0.8333, 0.5, 0.2422], ["N", 0.0, 0.8333, 0.2422], ["N", 1.0, 0.3333, 0.2422], ["H", 0.3333, 1.0, 0.2646], ["H", 0.1667, 0.1667, 0.2646], ["H", 0.3333, 0.5, 0.2646], ["H", 0.5, 0.8333, 0.2646], ["H", 0.6667, 0.6667, 0.2646], ["H", 0.6667, 0.1667, 0.2646], ["H", 0.8333, 0.5, 0.2646], ["H", 0.0, 0.8333, 0.2646], ["H", 1.0, 0.3333, 0.2646], ["O", 0.9864, 0.4794, 0.9566], ["Ta", 0.6634, 0.645, 0.6844], ["O", 0.6565, 0.3806, 0.7612], ["Y", 0.4205, 0.2971, 0.8576], ["O", 0.0515, 0.0092, 0.7571], ["O", 0.7724, 0.349, 0.8446], ["O", 0.7271, 0.8138, 0.8484], ["Ta", 0.8322, 0.9949, 0.6819], ["O", 0.1759, 0.5054, 0.7035], ["O", 0.5139, 0.1441, 0.8659], ["O", 0.353, 0.1665, 0.6547], ["O", 0.0128, 0.2115, 0.8122], ["O", 0.5501, 0.1647, 0.7998], ["O", 0.6775, 0.5283, 0.7149], ["Ta", 0.3156, 0.4797, 0.6818], ["O", 0.0078, 0.7664, 0.8813], ["O", 0.6596, 0.2624, 0.9097], ["O", 0.6458, 0.0572, 0.8395], ["Ta", 0.7143, 0.1769, 0.8783], ["O", 0.8091, 0.2409, 0.793], ["O", 0.1729, 0.3427, 0.9563], ["O", 0.1433, 0.6506, 0.8962], ["O", 0.5001, 0.804, 0.7474], ["Ta", 0.3573, 0.7703, 0.7747], ["O", 0.0012, 0.5066, 0.6577], ["O", 0.303, 0.335, 0.709], ["Ta", 0.2148, 0.8514, 0.889], ["O", 0.8237, 0.1852, 0.9585], ["O", 0.8284, 0.3196, 0.701], ["Y", 0.444, 0.1277, 0.9281], ["O", 0.9659, 0.6379, 0.7102], ["O", 0.4407, 0.8781, 0.8077], ["O", 0.3037, 0.2158, 0.7598], ["O", 0.315, 0.1601, 0.9588], ["O", 0.4888, 0.0018, 0.6592], ["O", 0.4239, 0.3291, 0.9057], ["O", 0.6718, 0.296, 0.6534], ["Y", 0.1609, 0.1253, 0.8016], ["Ta", 0.9997, 0.4918, 0.6981], ["O", 0.8748, 0.7159, 0.7567], ["O", 0.6798, 0.3423, 0.9615], ["O", 0.8205, 0.644, 0.8448], ["O", 0.2561, 0.5853, 0.7838], ["Ta", 0.5167, 0.5252, 0.9165], ["O", 0.8997, 0.3578, 0.8988], ["O", 0.0978, 0.2886, 0.7564], ["O", 0.6995, 0.6477, 0.9056], ["O", 0.5865, 0.4169, 0.8213], ["Ta", 0.7002, 0.3484, 0.806], ["Y", 0.0416, 0.4135, 0.7852], ["O", 0.5204, 0.5107, 0.957], ["Y", 0.4651, 0.8191, 0.6951], ["Ta", 0.6443, 0.6244, 0.8339], ["O", 0.0749, 0.4592, 0.8414], ["Ta", 0.4432, 0.0301, 0.8306], ["O", 0.3209, 0.686, 0.9594], ["O", 0.1991, 0.0462, 0.7072], ["O", 0.9689, 0.4723, 0.7444], ["O", 0.9533, 0.9894, 0.6546], ["Y", 0.4787, 0.313, 0.7305], ["O", 0.2259, 0.8203, 0.7652], ["O", 0.1811, 0.8759, 0.6547], ["Ta", 0.817, 0.3288, 0.9402], ["O", 0.1436, 0.3281, 0.895], ["O", 0.9758, 0.1155, 0.7075], ["O", 0.2301, 0.027, 0.9018], ["O", 0.9407, 0.9638, 0.8962], ["O", 0.3261, 0.1086, 0.8251], ["O", 0.3784, 0.9072, 0.9099], ["O", 0.4979, 0.5086, 0.6583], ["O", 0.3448, 0.6518, 0.6588], ["O", 0.1971, 0.3551, 0.6541], ["Ta", 0.1397, 0.1787, 0.7338], ["O", 0.2798, 0.8742, 0.8508], ["O", 0.0038, 0.0131, 0.9591], ["O", 0.4154, 0.6172, 0.912], ["O", 0.6157, 0.6555, 0.7946], ["O", 0.6725, 0.0134, 0.7013], ["Y", 0.1005, 0.8525, 0.7343], ["O", 0.7735, 0.9632, 0.7895], ["Ta", 0.083, 0.3067, 0.8564], ["Y", 0.1538, 0.1625, 0.929], ["O", 0.5054, 0.0153, 0.9599], ["O", 0.5014, 0.5257, 0.8611], ["O", 0.798, 0.1266, 0.6557], ["O", 0.7875, 0.6489, 0.6565], ["O", 0.8727, 0.5091, 0.7908], ["Y", 0.1878, 0.5186, 0.9288], ["O", 0.3004, 0.8665, 0.7061], ["O", 0.019, 0.9652, 0.8335], ["O", 0.6738, 0.8337, 0.9591], ["O", 0.4884, 0.6267, 0.7036], ["O", 0.6625, 0.8185, 0.6593], ["Y", 0.7105, 0.7975, 0.7586], ["O", 0.5093, 0.1633, 0.7039], ["O", 0.2304, 0.2865, 0.8401], ["O", 0.6671, 0.0253, 0.9004], ["Ta", 0.833, 0.5353, 0.7485], ["Y", 0.9489, 0.5426, 0.8676], ["Ta", 0.6643, 0.174, 0.682], ["O", 0.8862, 0.6901, 0.9611], ["Ta", 0.3106, 0.0129, 0.6795], ["O", 0.7739, 0.822, 0.7076], ["Y", 0.8421, 0.8213, 0.9366], ["Ta", 0.9093, 0.8538, 0.863], ["O", 0.8844, 0.1659, 0.8591], ["Y", 0.5109, 0.8471, 0.9344], ["Ta", 0.8096, 0.1013, 0.8155]]}, "structure_after_r2scan": {"lattice_angstrom": [[9.567, 5.524, 0.0], [-9.567, 5.524, 0.0], [0.0, 0.0, 45.532]], "sites_fractional": [["Ga", 0.9997, 0.5002, 0.6174], ["Ga", 0.1673, 0.8359, 0.616], ["Ga", 0.9965, 0.9966, 0.6156], ["Ga", 0.1674, 0.3318, 0.6149], ["Ga", 0.3336, 0.6638, 0.6181], ["Ga", 0.3355, 0.1674, 0.6157], ["Ga", 0.4997, 0.4988, 0.6167], ["Ga", 0.6653, 0.8302, 0.6178], ["Ga", 0.4987, 0.9996, 0.6169], ["Ga", 0.6669, 0.3304, 0.6147], ["Ga", 0.8296, 0.664, 0.6168], ["Ga", 0.8303, 0.1617, 0.6155], ["N", 0.1678, 0.6668, 0.6036], ["N", 0.335, 0.0001, 0.6014], ["N", 0.1653, 0.1633, 0.6024], ["N", 0.3346, 0.5001, 0.6018], ["N", 0.4992, 0.8322, 0.6038], ["N", 0.502, 0.3353, 0.602], ["N", 0.6644, 0.6656, 0.6023], ["N", 0.8294, 0.9957, 0.6016], ["N", 0.6649, 0.1621, 0.6013], ["N", 0.8342, 0.5, 0.6026], ["N", 0.9972, 0.8297, 0.6027], ["N", 0.9982, 0.3319, 0.6032], ["Ga", 0.1673, 0.6668, 0.56], ["Ga", 0.3341, 0.0001, 0.5591], ["Ga", 0.1665, 0.166, 0.5593], ["Ga", 0.3343, 0.5009, 0.5593], ["Ga", 0.5001, 0.8334, 0.5602], ["Ga", 0.5003, 0.3341, 0.5592], ["Ga", 0.6662, 0.6668, 0.5595], ["Ga", 0.8321, 0.9989, 0.5591], ["Ga", 0.6659, 0.1654, 0.5589], ["Ga", 0.8338, 0.5005, 0.5595], ["Ga", 0.9994, 0.8326, 0.5595], ["Ga", 0.9995, 0.3332, 0.5596], ["N", 0.0, 0.5, 0.5451], ["N", 0.1667, 0.8333, 0.5451], ["N", 0.0, 0.0, 0.5451], ["N", 0.1667, 0.3333, 0.5451], ["N", 0.3333, 0.6667, 0.5451], ["N", 0.3333, 0.1667, 0.5451], ["N", 0.5, 0.5, 0.5451], ["N", 0.6667, 0.8333, 0.5451], ["N", 0.5, 0.0, 0.5451], ["N", 0.6667, 0.3333, 0.5451], ["N", 0.8333, 0.6667, 0.5451], ["N", 0.8333, 0.1667, 0.5451], ["Ga", 0.0, 0.5, 0.5021], ["Ga", 0.1667, 0.8333, 0.5021], ["Ga", 0.0, 0.0, 0.5021], ["Ga", 0.1667, 0.3333, 0.5021], ["Ga", 0.3333, 0.6667, 0.5021], ["Ga", 0.3333, 0.1667, 0.5021], ["Ga", 0.5, 0.5, 0.5021], ["Ga", 0.6667, 0.8333, 0.5021], ["Ga", 0.5, 0.0, 0.5021], ["Ga", 0.6667, 0.3333, 0.5021], ["Ga", 0.8333, 0.6667, 0.5021], ["Ga", 0.8333, 0.1667, 0.5021], ["N", 0.1667, 0.6667, 0.4881], ["N", 0.3333, 1.0, 0.4881], ["N", 0.1667, 0.1667, 0.4881], ["N", 0.3333, 0.5, 0.4881], ["N", 0.5, 0.8333, 0.4881], ["N", 0.5, 0.3333, 0.4881], ["N", 0.6667, 0.6667, 0.4881], ["N", 0.8333, 1.0, 0.4881], ["N", 0.6667, 0.1667, 0.4881], ["N", 0.8333, 0.5, 0.4881], ["N", 0.0, 0.8333, 0.4881], ["N", 1.0, 0.3333, 0.4881], ["Ga", 0.1667, 0.6667, 0.4451], ["Ga", 0.3333, 1.0, 0.4451], ["Ga", 0.1667, 0.1667, 0.4451], ["Ga", 0.3333, 0.5, 0.4451], ["Ga", 0.5, 0.8333, 0.4451], ["Ga", 0.5, 0.3333, 0.4451], ["Ga", 0.6667, 0.6667, 0.4451], ["Ga", 0.8333, 1.0, 0.4451], ["Ga", 0.6667, 0.1667, 0.4451], ["Ga", 0.8333, 0.5, 0.4451], ["Ga", 0.0, 0.8333, 0.4451], ["Ga", 1.0, 0.3333, 0.4451], ["N", 0.0, 0.5, 0.431], ["N", 0.1667, 0.8333, 0.431], ["N", 0.0, 0.0, 0.431], ["N", 0.1667, 0.3333, 0.431], ["N", 0.3333, 0.6667, 0.431], ["N", 0.3333, 0.1667, 0.431], ["N", 0.5, 0.5, 0.431], ["N", 0.6667, 0.8333, 0.431], ["N", 0.5, 0.0, 0.431], ["N", 0.6667, 0.3333, 0.431], ["N", 0.8333, 0.6667, 0.431], ["N", 0.8333, 0.1667, 0.431], ["Ga", 0.0, 0.5, 0.3881], ["Ga", 0.1667, 0.8333, 0.3881], ["Ga", 0.0, 0.0, 0.3881], ["Ga", 0.1667, 0.3333, 0.3881], ["Ga", 0.3333, 0.6667, 0.3881], ["Ga", 0.3333, 0.1667, 0.3881], ["Ga", 0.5, 0.5, 0.3881], ["Ga", 0.6667, 0.8333, 0.3881], ["Ga", 0.5, 0.0, 0.3881], ["Ga", 0.6667, 0.3333, 0.3881], ["Ga", 0.8333, 0.6667, 0.3881], ["Ga", 0.8333, 0.1667, 0.3881], ["N", 0.1667, 0.6667, 0.374], ["N", 0.3333, 1.0, 0.374], ["N", 0.1667, 0.1667, 0.374], ["N", 0.3333, 0.5, 0.374], ["N", 0.5, 0.8333, 0.374], ["N", 0.5, 0.3333, 0.374], ["N", 0.6667, 0.6667, 0.374], ["N", 0.8333, 1.0, 0.374], ["N", 0.6667, 0.1667, 0.374], ["N", 0.8333, 0.5, 0.374], ["N", 0.0, 0.8333, 0.374], ["N", 1.0, 0.3333, 0.374], ["H", 0.3333, 1.0, 0.3516], ["H", 0.1667, 0.1667, 0.3516], ["H", 0.3333, 0.5, 0.3516], ["H", 0.5, 0.8333, 0.3516], ["H", 0.6667, 0.6667, 0.3516], ["H", 0.6667, 0.1667, 0.3516], ["H", 0.8333, 0.5, 0.3516], ["H", 0.0, 0.8333, 0.3516], ["H", 1.0, 0.3333, 0.3516], ["Ga", 0.997, 0.499, 0.9987], ["Ga", 0.1649, 0.8345, 0.0065], ["Ga", 0.0029, 0.0053, 0.9992], ["Ga", 0.169, 0.3358, 0.9972], ["Ga", 0.334, 0.6693, 0.9991], ["Ga", 0.3305, 0.1677, 0.9989], ["Ga", 0.503, 0.5024, 0.9976], ["Ga", 0.6684, 0.8331, 0.9998], ["Ga", 0.5027, 0.0027, 0.9997], ["Ga", 0.6664, 0.3348, 0.0021], ["Ga", 0.8385, 0.6674, 0.9993], ["Ga", 0.8327, 0.1669, 0.0001], ["N", 0.1634, 0.6651, 0.0136], ["N", 0.3342, 0.0017, 0.014], ["N", 0.1675, 0.171, 0.0138], ["N", 0.3359, 0.5024, 0.0126], ["N", 0.5011, 0.8344, 0.0138], ["N", 0.4981, 0.3342, 0.0133], ["N", 0.6691, 0.666, 0.0134], ["N", 0.8342, 0.0019, 0.0137], ["N", 0.6676, 0.1678, 0.0149], ["N", 0.8355, 0.5009, 0.0146], ["N", 0.0015, 0.8393, 0.0152], ["N", 0.0019, 0.335, 0.013], ["Ga", 0.1661, 0.6646, 0.0573], ["Ga", 0.3351, 0.0021, 0.0573], ["Ga", 0.1666, 0.1677, 0.0564], ["Ga", 0.3338, 0.4996, 0.0558], ["Ga", 0.5004, 0.8335, 0.0565], ["Ga", 0.4993, 0.334, 0.0565], ["Ga", 0.6665, 0.6661, 0.0563], ["Ga", 0.8334, 0.0003, 0.0566], ["Ga", 0.6672, 0.1667, 0.0572], ["Ga", 0.8342, 0.5006, 0.057], ["Ga", 0.9986, 0.8343, 0.0577], ["Ga", 0.0008, 0.3334, 0.0561], ["N", 0.0, 0.5, 0.0711], ["N", 0.1667, 0.8333, 0.0711], ["N", 0.0, 0.0, 0.0711], ["N", 0.1667, 0.3333, 0.0711], ["N", 0.3333, 0.6667, 0.0711], ["N", 0.3333, 0.1667, 0.0711], ["N", 0.5, 0.5, 0.0711], ["N", 0.6667, 0.8333, 0.0711], ["N", 0.5, 0.0, 0.0711], ["N", 0.6667, 0.3333, 0.0711], ["N", 0.8333, 0.6667, 0.0711], ["N", 0.8333, 0.1667, 0.0711], ["Ga", 0.0, 0.5, 0.1141], ["Ga", 0.1667, 0.8333, 0.1141], ["Ga", 0.0, 0.0, 0.1141], ["Ga", 0.1667, 0.3333, 0.1141], ["Ga", 0.3333, 0.6667, 0.1141], ["Ga", 0.3333, 0.1667, 0.1141], ["Ga", 0.5, 0.5, 0.1141], ["Ga", 0.6667, 0.8333, 0.1141], ["Ga", 0.5, 0.0, 0.1141], ["Ga", 0.6667, 0.3333, 0.1141], ["Ga", 0.8333, 0.6667, 0.1141], ["Ga", 0.8333, 0.1667, 0.1141], ["N", 0.1667, 0.6667, 0.1281], ["N", 0.3333, 1.0, 0.1281], ["N", 0.1667, 0.1667, 0.1281], ["N", 0.3333, 0.5, 0.1281], ["N", 0.5, 0.8333, 0.1281], ["N", 0.5, 0.3333, 0.1281], ["N", 0.6667, 0.6667, 0.1281], ["N", 0.8333, 1.0, 0.1281], ["N", 0.6667, 0.1667, 0.1281], ["N", 0.8333, 0.5, 0.1281], ["N", 0.0, 0.8333, 0.1281], ["N", 1.0, 0.3333, 0.1281], ["Ga", 0.1667, 0.6667, 0.1711], ["Ga", 0.3333, 1.0, 0.1711], ["Ga", 0.1667, 0.1667, 0.1711], ["Ga", 0.3333, 0.5, 0.1711], ["Ga", 0.5, 0.8333, 0.1711], ["Ga", 0.5, 0.3333, 0.1711], ["Ga", 0.6667, 0.6667, 0.1711], ["Ga", 0.8333, 1.0, 0.1711], ["Ga", 0.6667, 0.1667, 0.1711], ["Ga", 0.8333, 0.5, 0.1711], ["Ga", 0.0, 0.8333, 0.1711], ["Ga", 1.0, 0.3333, 0.1711], ["N", 0.0, 0.5, 0.1852], ["N", 0.1667, 0.8333, 0.1852], ["N", 0.0, 0.0, 0.1852], ["N", 0.1667, 0.3333, 0.1852], ["N", 0.3333, 0.6667, 0.1852], ["N", 0.3333, 0.1667, 0.1852], ["N", 0.5, 0.5, 0.1852], ["N", 0.6667, 0.8333, 0.1852], ["N", 0.5, 0.0, 0.1852], ["N", 0.6667, 0.3333, 0.1852], ["N", 0.8333, 0.6667, 0.1852], ["N", 0.8333, 0.1667, 0.1852], ["Ga", 0.0, 0.5, 0.2282], ["Ga", 0.1667, 0.8333, 0.2282], ["Ga", 0.0, 0.0, 0.2282], ["Ga", 0.1667, 0.3333, 0.2282], ["Ga", 0.3333, 0.6667, 0.2282], ["Ga", 0.3333, 0.1667, 0.2282], ["Ga", 0.5, 0.5, 0.2282], ["Ga", 0.6667, 0.8333, 0.2282], ["Ga", 0.5, 0.0, 0.2282], ["Ga", 0.6667, 0.3333, 0.2282], ["Ga", 0.8333, 0.6667, 0.2282], ["Ga", 0.8333, 0.1667, 0.2282], ["N", 0.1667, 0.6667, 0.2422], ["N", 0.3333, 1.0, 0.2422], ["N", 0.1667, 0.1667, 0.2422], ["N", 0.3333, 0.5, 0.2422], ["N", 0.5, 0.8333, 0.2422], ["N", 0.5, 0.3333, 0.2422], ["N", 0.6667, 0.6667, 0.2422], ["N", 0.8333, 1.0, 0.2422], ["N", 0.6667, 0.1667, 0.2422], ["N", 0.8333, 0.5, 0.2422], ["N", 0.0, 0.8333, 0.2422], ["N", 1.0, 0.3333, 0.2422], ["H", 0.3333, 1.0, 0.2646], ["H", 0.1667, 0.1667, 0.2646], ["H", 0.3333, 0.5, 0.2646], ["H", 0.5, 0.8333, 0.2646], ["H", 0.6667, 0.6667, 0.2646], ["H", 0.6667, 0.1667, 0.2646], ["H", 0.8333, 0.5, 0.2646], ["H", 0.0, 0.8333, 0.2646], ["H", 1.0, 0.3333, 0.2646], ["O", 0.9849, 0.4756, 0.9567], ["Ta", 0.6655, 0.6449, 0.6844], ["O", 0.6582, 0.3804, 0.7616], ["Y", 0.417, 0.2864, 0.8582], ["O", 0.0602, 0.0122, 0.7572], ["O", 0.7705, 0.3439, 0.8445], ["O", 0.7203, 0.8042, 0.8489], ["Ta", 0.8358, 0.9943, 0.6823], ["O", 0.18, 0.5088, 0.704], ["O", 0.512, 0.136, 0.8663], ["O", 0.3581, 0.168, 0.6551], ["O", 0.013, 0.2084, 0.8121], ["O", 0.55, 0.1612, 0.8], ["O", 0.6777, 0.5301, 0.7156], ["Ta", 0.3173, 0.4812, 0.6817], ["O", 0.0082, 0.7619, 0.8798], ["O", 0.6567, 0.2555, 0.9099], ["O", 0.6457, 0.0521, 0.8393], ["Ta", 0.7128, 0.1715, 0.8782], ["O", 0.8078, 0.2375, 0.793], ["O", 0.1721, 0.339, 0.9567], ["O", 0.1387, 0.6444, 0.8967], ["O", 0.497, 0.7994, 0.7469], ["Ta", 0.3534, 0.7678, 0.7738], ["O", 0.0042, 0.509, 0.658], ["O", 0.306, 0.3387, 0.7094], ["Ta", 0.2134, 0.8452, 0.8886], ["O", 0.823, 0.183, 0.9588], ["O", 0.8329, 0.3208, 0.7015], ["Y", 0.4408, 0.1191, 0.9278], ["O", 0.9674, 0.6397, 0.7107], ["O", 0.4402, 0.8735, 0.8067], ["O", 0.3093, 0.2229, 0.7605], ["O", 0.3131, 0.1522, 0.9591], ["O", 0.4943, 0.0028, 0.6592], ["O", 0.4196, 0.3195, 0.9064], ["O", 0.6769, 0.2984, 0.6537], ["Y", 0.1628, 0.1225, 0.8014], ["Ta", 0.0033, 0.4952, 0.6984], ["O", 0.8753, 0.7164, 0.7575], ["O", 0.6806, 0.3402, 0.9617], ["O", 0.8149, 0.6372, 0.8448], ["O", 0.2535, 0.5849, 0.7843], ["Ta", 0.5137, 0.5179, 0.9161], ["O", 0.8961, 0.3513, 0.8984], ["O", 0.099, 0.2885, 0.7564], ["O", 0.6986, 0.6397, 0.9068], ["O", 0.5831, 0.4097, 0.8222], ["Ta", 0.6989, 0.345, 0.8058], ["Y", 0.0409, 0.411, 0.7851], ["O", 0.5154, 0.5055, 0.9568], ["Y", 0.4711, 0.8207, 0.6946], ["Ta", 0.6376, 0.6151, 0.8343], ["O", 0.0754, 0.4551, 0.8416], ["Ta", 0.4436, 0.024, 0.8304], ["O", 0.3191, 0.6809, 0.9596], ["O", 0.2139, 0.0535, 0.7082], ["O", 0.9722, 0.4756, 0.7448], ["O", 0.9561, 0.9873, 0.6549], ["Y", 0.4804, 0.3109, 0.7305], ["O", 0.2223, 0.8199, 0.7654], ["O", 0.1855, 0.8767, 0.6554], ["Ta", 0.8153, 0.3247, 0.94], ["O", 0.1402, 0.3218, 0.8948], ["O", 0.9808, 0.1133, 0.7076], ["O", 0.2273, 0.0197, 0.9016], ["O", 0.9368, 0.955, 0.8956], ["O", 0.3236, 0.0998, 0.8254], ["O", 0.373, 0.8985, 0.9107], ["O", 0.4998, 0.5087, 0.6584], ["O", 0.3477, 0.6524, 0.6587], ["O", 0.1976, 0.354, 0.6545], ["Ta", 0.1453, 0.1821, 0.7338], ["O", 0.2838, 0.8667, 0.851], ["O", 0.0034, 0.0101, 0.959], ["O", 0.4137, 0.6117, 0.9124], ["O", 0.6082, 0.6478, 0.7953], ["O", 0.6784, 0.0151, 0.7017], ["Y", 0.1022, 0.8541, 0.7338], ["O", 0.7719, 0.9577, 0.789], ["Ta", 0.082, 0.301, 0.8559], ["Y", 0.1552, 0.1603, 0.9292], ["O", 0.5053, 0.0098, 0.96], ["O", 0.5006, 0.5168, 0.8631], ["O", 0.8028, 0.1278, 0.6561], ["O", 0.7907, 0.6497, 0.6567], ["O", 0.8736, 0.5073, 0.7913], ["Y", 0.1866, 0.5139, 0.9287], ["O", 0.3068, 0.8674, 0.7063], ["O", 0.015, 0.9628, 0.8333], ["O", 0.6726, 0.8314, 0.9594], ["O", 0.4911, 0.6275, 0.7036], ["O", 0.664, 0.819, 0.6596], ["Y", 0.7006, 0.7883, 0.7587], ["O", 0.5164, 0.163, 0.7042], ["O", 0.2301, 0.2797, 0.8405], ["O", 0.6666, 0.021, 0.9006], ["Ta", 0.8354, 0.5369, 0.7491], ["Y", 0.9487, 0.5368, 0.867], ["Ta", 0.6715, 0.1761, 0.682], ["O", 0.8863, 0.6906, 0.9615], ["Ta", 0.3187, 0.0144, 0.6797], ["O", 0.777, 0.8217, 0.7078], ["Y", 0.8402, 0.8191, 0.9365], ["Ta", 0.9054, 0.8473, 0.8622], ["O", 0.8828, 0.1611, 0.8586], ["Y", 0.5092, 0.8409, 0.934], ["Ta", 0.8095, 0.0971, 0.815]]}, "definitions": "The barrier for holes is the channel's valence edge less the insulator's, and that for electrons is the insulator's conduction edge less the channel's. By our own rule, the glass's valence edge passes over one filled level for every 20 anions, which in oxides usually puts it 0.2 to 0.7 eV under the highest, and with nitrogen can put it further. Its conduction edge passes over up to as many empty levels that are spread over fewer than ten atoms.", "run_times": ["r²SCAN and HSE06 on the channel's crystal (4 atoms): 11 s on 16 vCPUs (Intel Xeon).", "melt, quench and vibrations of the glass with PET-MAD, 6 runs (99 atoms): 1,060 to 2,200 s each on 4 vCPUs (AMD EPYC, Intel Xeon).", "r²SCAN relaxation of the glass in the DFT code, 6 runs (99 atoms): 220 to 513 s each on 16 vCPUs (AMD EPYC, Intel Xeon).", "levels of the glass in the DFT code, once with HSE06 and twice with dielectric-dependent PBE0, 6 runs (99 atoms): 176 to 459 s each on 16 vCPUs (AMD EPYC, Intel Xeon).", "melt and quench of the insulator on the channel with PET-MAD, 10 runs (276 atoms): 1,304 to 1,687 s each on 16 vCPUs (AMD EPYC).", "r²SCAN relaxation of the stack in the DFT code, 10 runs (366 atoms): 372 to 1,172 s each on 16 vCPUs (AMD EPYC, Intel Xeon)."]}